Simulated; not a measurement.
{"formula": "Lu(OH)2Cl", "space_group": "P2_1/m", "property": "Seebeck coefficient against doping and temperature", "of": {"carriers": "holes"}, "method": {"name": "Boltzmann equation at a constant relaxation time, on HSE06's bands with spin–orbit coupling, as our own script fitted them to its levels and r²SCAN's", "program": "The DFT code and BoltzTraP2 26.3.1", "known_error": "In our only tests with gaps over 1 eV in r²SCAN, on three oxides and TiCoSb, whose gaps reach 2.2 eV, it fell short of all 14 measured coefficients, typically by a third."}, "notes": ["BoltzTraP2 interpolated the bands from 185 k-points that symmetry leaves distinct, and misses further points near the edges by about 1 meV.", "Each mass is that of one parabolic band with as many holes and the same conductivity or Seebeck coefficient.", "The values without an axis are for grains of all orientations side by side. In so low a symmetry the axes are the conductivity's principal ones, which are found anew at each doping and temperature.", "While one sign of carrier conducts, the coefficient depends on how the relaxation time changes with energy, and not on its length. The second set of values has scattering in proportion to the density of states, which in doped crystals missed measurements by more, nearly always falling short, and sometimes had the wrong sign.", "Doping only moves the Fermi level in the static crystal's bands, which is crude at 10²¹ per cm³. Phonon drag and polarons are left out, and whether the crystal can be so doped or so heated isn't calculated.", "The remaining notes are on the crystal's structure and ground state.", "The gap in r²SCAN+rVV10 is typically 20 to 30% too narrow, by our tests."], "caution": "Some of these results are doubtful; see the notes after them.", "structure": {"cell": {"a": 6.13, "b": 3.493, "c": 6.518, "beta": 104.91}, "sites": [["Lu", "2e", 0.2203, 0.25, 0.3927], ["O", "2e", 0.0437, 0.25, 0.6603], ["O", "2e", 0.6053, 0.25, 0.4069], ["H", "2e", 0.133, 0.25, 0.8064], ["H", "2e", 0.6269, 0.25, 0.2648], ["Cl", "2e", 0.7267, 0.25, 0.9238]], "relaxed_in": "r²SCAN+rVV10", "starting_structure": "a measured one from the Crystallography Open Database"}, "values": {"net_doping_per_cm3": [1e+18, 1e+19, 1e+20, 1e+21], "seebeck_coefficient_microvolt_per_K": {"300 K": [587, 390, 204, 74], "600 K": [698, 500, 306, 141], "900 K": [768, 570, 374, 194]}, "seebeck_coefficient_with_scattering_by_density_of_states_microvolt_per_K": {"300 K": [517, 320, 139, 26], "600 K": [620, 422, 229, 72], "900 K": [685, 486, 291, 117]}, "seebeck_coefficient_by_axis_microvolt_per_K": {"best conducting": {"300 K": [582, 385, 199, 70], "600 K": [687, 489, 295, 128], "900 K": [748, 550, 353, 171]}, "second": {"300 K": [597, 400, 214, 98], "600 K": [746, 548, 354, 191], "900 K": [833, 635, 439, 257]}, "third": {"300 K": [607, 410, 227, 63], "600 K": [695, 497, 302, 128], "900 K": [759, 561, 364, 184]}}, "conductivity_over_relaxation_time_1e18_per_ohm_m_s": {"300 K": [0.017, 0.17, 1.6, 12], "600 K": [0.013, 0.13, 1.3, 11], "900 K": [0.011, 0.11, 1.1, 9.5]}, "conductivity_over_relaxation_time_by_axis_1e18_per_ohm_m_s": {"best conducting": {"300 K": [0.037, 0.37, 3.4, 23], "600 K": [0.027, 0.27, 2.6, 20], "900 K": [0.021, 0.21, 2.0, 17]}, "second": {"300 K": [0.0073, 0.073, 0.7, 6.2], "600 K": [0.0063, 0.063, 0.63, 6.5], "900 K": [0.0069, 0.069, 0.69, 7.2]}, "third": {"300 K": [0.0064, 0.064, 0.62, 5.6], "600 K": [0.0058, 0.058, 0.57, 4.6], "900 K": [0.0047, 0.047, 0.46, 4.0]}}, "fermi_level_below_the_valence_band_top_eV": {"300 K": [-0.11, -0.05, 0.02, 0.13], "600 K": [-0.29, -0.17, -0.05, 0.11], "900 K": [-0.5, -0.32, -0.14, 0.07]}, "conductivity_mass_in_electron_masses": {"300 K": [1.7, 1.7, 1.8, 2.4], "600 K": [2.2, 2.2, 2.2, 2.7], "900 K": [2.6, 2.6, 2.7, 3.0]}, "seebeck_mass_in_electron_masses": {"300 K": [2.1, 2.1, 2.2, 2.5], "600 K": [2.4, 2.4, 2.5, 2.8], "900 K": [2.8, 2.8, 2.8, 3.1]}, "highest_power_factor_over_relaxation_time_1e10_W_per_m_K2_s": {"300 K": 7.5, "600 K": 21, "900 K": 36}, "doping_at_that_power_factor_per_cm3": {"300 K": 3e+20, "600 K": 1e+21, "900 K": 1e+21}, "seebeck_coefficient_at_that_power_factor_microvolt_per_K": {"300 K": 136, "600 K": 141, "900 K": 194}, "gap_of_these_bands_eV": 6.36}, "ground_state": {"method": "r²SCAN+rVV10", "program": "dft", "energy_above_hull_meV_per_atom": 0, "magnetic_order": "none"}, "notes_on_the_results": {"notes": ["The bands are r²SCAN's, corrected by a fit to HSE06's own levels at 45 k-points. Near the edges the fit misses a point that is left out of it by about 8 meV, on average.", "The bands have a gap of 6.36 eV, against a gap of 5.34 eV in r²SCAN with spin–orbit coupling.", "Within 0.3 eV of their top, the valence bands have maxima at Γ (one valley) and at Γ (one valley, 0.24 eV lower).", "The highest power factor is sought among the dopings of 10¹⁷ to 10²¹ per cm³ that give the coefficient the carriers' own sign, and leave the Fermi level within 0.5 eV of the gap. At 600 and 900 K it is still rising at one of those limits."]}, "run_times": {"this_property": ["r²SCAN single point, 2 runs (12 atoms): 6 s (72 k-points) and 14 s (294 k-points) on 4 vCPUs (AMD EPYC).", "r²SCAN single point with band energies (12 atoms, 72 k-points, bands at 137 k-points): 8 s on 16 vCPUs (AMD EPYC).", "r²SCAN single point with band energies (12 atoms, 72 k-points, bands at 5 k-points): 5 s on 4 vCPUs (AMD EPYC).", "r²SCAN+SOC single point with band energies, 5 runs (12 atoms, 72 k-points): from 8 s (bands at 8 k-points) to 29 s (bands at 117 k-points) on 16 vCPUs (Intel Xeon), summing to 78 s.", "Gaussian-process model of a hybrid's correction to the bands, 3 runs: 1 to 2 s each on 4 vCPUs (AMD EPYC), summing to 5 s.", "HSE06+SOC single point with band energies, 2 runs (12 atoms, 45 k-points, light settings): 1.9 min (bands at 12 k-points) and 2.1 min (bands at 18 k-points) on 16 vCPUs (Intel Xeon).", "BoltzTraP2, band interpolation and Boltzmann transport (12 atoms, 7 bands, 185 irreducible k-points): 8 s on 4 vCPUs (AMD EPYC).", "BoltzTraP2, band interpolation and search for valleys (12 atoms, 7 bands, 185 irreducible k-points): 4 s on 4 vCPUs (AMD EPYC).", "Together these used 90 vCPU-minutes."]}}